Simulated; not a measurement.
{"formula": "La5Gd3O12", "space_group": "P1", "property": "Mössbauer parameters", "of": {"nucleus": "155Gd"}, "method": {"name": "r²SCAN", "program": "dft", "known_error": "In our tests its isomer shifts missed 17 measured ones by 0.02 mm/s on average, of a range of 0.7."}, "notes": ["The parameters are for atoms at rest. Velocities are for the γ ray of 86.5 keV. The coupling is eQVzz, for the ground level's tabulated quadrupole moment Q of +1270 mb (Stone, IAEA, INDC(NDS)-0833, 2021). A site's number counts its element's sites in the structure's order.", "The isomer shift is against a source in SmPd₃, from the density at the nucleus by a straight line that is fitted to the measured shifts of 17 sites. Thirteen of those sites are in closely related silicides, and none is in an oxide. In our tests on three metals, Vzz was 0.4 to 1.6 times the measured one.", "Spin–orbit coupling is left out, which can move the gradients at and beside Gd. In our tests it moved some heavy elements' by next to nothing, and Bi's in Bi₂Se₃ by over half.", "The gradients are those of the magnetic state, whose order, uneven filling of the orbitals or slight distortion can give a site a gradient or an asymmetry that the structure's symmetry forbids.", "The remaining notes are on the crystal's structure and ground state.", "The gap in r²SCAN is typically 20 to 30% too narrow, by our tests.", "r²SCAN can choose the wrong magnetic order, or give one to a crystal that really has none."], "caution": "The crystal's structure or ground state is in some doubt; see the notes after the results.", "values": {"sites": {"Gd1": {"isomer_shift_mm_per_s": 0.52, "quadrupole_coupling_mm_per_s": -4.81, "Vzz_1e21_V_per_m2": -10.9, "asymmetry": 0.23, "Vzz_axis": "at 42° to its shortest bond (to O)"}, "Gd2": {"isomer_shift_mm_per_s": 0.51, "quadrupole_coupling_mm_per_s": -3.43, "Vzz_1e21_V_per_m2": -7.8, "asymmetry": 0.39, "Vzz_axis": "at 81° to its shortest bond (to O)"}, "Gd3": {"isomer_shift_mm_per_s": 0.51, "quadrupole_coupling_mm_per_s": -5.27, "Vzz_1e21_V_per_m2": -12.0, "asymmetry": 0.15, "Vzz_axis": "at 76° to its shortest bond (to O)"}, "Gd4": {"isomer_shift_mm_per_s": 0.52, "quadrupole_coupling_mm_per_s": -4.6, "Vzz_1e21_V_per_m2": -10.5, "asymmetry": 0.24, "Vzz_axis": "at 42° to its shortest bond (to O)"}, "Gd5": {"isomer_shift_mm_per_s": 0.51, "quadrupole_coupling_mm_per_s": -5.46, "Vzz_1e21_V_per_m2": -12.4, "asymmetry": 0.04, "Vzz_axis": "at 40° to its shortest bond (to O)"}, "Gd6": {"isomer_shift_mm_per_s": 0.51, "quadrupole_coupling_mm_per_s": -3.72, "Vzz_1e21_V_per_m2": -8.46, "asymmetry": 0.55, "Vzz_axis": "at 85° to its shortest bond (to O)"}}, "mean_isomer_shift_mm_per_s": 0.51}, "structure": {"cell": {"a": 9.636, "b": 9.663, "c": 9.665, "alpha": 109.42, "beta": 109.34, "gamma": 109.43}, "sites": [["La", "1a", 0, 0, 0], ["La", "1a", 0.0011, 0.5035, 0.5103], ["La", "1a", 0.2249, 0.7523, 0.9771], ["La", "1a", 0.2512, 0.47, 0.2298], ["La", "1a", 0.4983, 0.4943, 0.0012], ["La", "1a", 0.5083, 0.0131, 0.5176], ["La", "1a", 0.7235, 0.7509, 0.4815], ["La", "1a", 0.7535, 0.0331, 0.2878], ["La", "1a", 0.7743, 0.25, 0.0316], ["La", "1a", 0.9771, 0.7293, 0.2574], ["Gd", "1a", 0.0337, 0.2824, 0.7562], ["Gd", "1a", 0.253, 0.9751, 0.7284], ["Gd", "1a", 0.2839, 0.2553, 0.5397], ["Gd", "1a", 0.4691, 0.221, 0.2594], ["Gd", "1a", 0.5277, 0.7785, 0.7553], ["Gd", "1a", 0.7481, 0.531, 0.7828], ["O", "1a", 0.0074, 0.7678, 0.036], ["O", "1a", 0.0354, 0.5123, 0.275], ["O", "1a", 0.038, 0.2647, 0.5016], ["O", "1a", 0.2299, 0.2359, 0.2793], ["O", "1a", 0.2362, 0.9858, 0.4755], ["O", "1a", 0.2543, 0.0233, 0.9809], ["O", "1a", 0.2531, 0.2258, 0.7697], ["O", "1a", 0.2676, 0.5336, 0.0121], ["O", "1a", 0.2748, 0.7352, 0.7477], ["O", "1a", 0.4633, 0.7354, 0.4875], ["O", "1a", 0.4729, 0.9697, 0.2443], ["O", "1a", 0.4844, 0.5283, 0.7579], ["O", "1a", 0.5117, 0.4659, 0.2493], ["O", "1a", 0.5194, 0.0343, 0.7762], ["O", "1a", 0.5408, 0.2814, 0.5357], ["O", "1a", 0.7252, 0.2722, 0.267], ["O", "1a", 0.7308, 0.4627, 0.9826], ["O", "1a", 0.7402, 0.767, 0.2363], ["O", "1a", 0.75, 0.9827, 0.0246], ["O", "1a", 0.7629, 0.7518, 0.7376], ["O", "1a", 0.78, 0.0372, 0.5543], ["O", "1a", 0.9544, 0.4812, 0.7371], ["O", "1a", 0.9855, 0.7556, 0.5299], ["O", "1a", 0.9888, 0.2316, 0.9602]], "relaxed_in": "r²SCAN", "starting_structure": "a guess, made by putting other elements into another crystal's structure, and relaxing or resizing it with learned potentials"}, "ground_state": {"method": "r²SCAN", "program": "dft", "energy_above_hull_meV_per_atom": 14, "magnetic_order": "ferrimagnetic", "kind_of_order_is_decided_in_this_method": false}, "notes_on_the_results": {"notes": ["No hyperfine field is given, since in our tests at Eu and Gd its contact part was 3 to 8 times the whole measured field.", "The remaining notes are on the crystal's structure and ground state.", "The magnetic order is undecided, since the lowest states are too close to rank with confidence.", "The gap depends on the order: in r²SCAN and on the same k-points, another state, with opposed spins and no net moment, has a gap that is 0.06 eV wider."]}, "run_times": {"this_property": ["r²SCAN single point with electric field gradients (40 atoms, 4×4×4 k-mesh, spin-polarised): 6.2 min on 16 vCPUs (Intel Xeon)."]}}